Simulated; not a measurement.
{"formula": "PbFeO4", "space_group": "P2/c", "property": "electric field gradients and quadrupole couplings", "method": {"name": "r²SCAN+U (U = 2.5 eV on Fe)", "program": "dft", "known_error": "In our tests on 74 crystals, none a known magnet or with a U, 83 quadrupole couplings lay typically 10% from the measured ones, but small ones can be far off, and in four salts with nearly degenerate d orbitals Fe's Mössbauer splittings were mostly 1.6 to 3 times too large."}, "notes": ["The gradients are for atoms at rest. Vzz is the tensor's principal value of largest size. A coupling is the size of eQVzz/h, for the isotope's tabulated quadrupole moment Q (Stone, IAEA, INDC(NDS)-0833, 2021). A site's number counts its element's sites in the structure's order.", "Spin–orbit coupling is left out, which can move the gradients at and beside Pb. In our tests it moved some heavy elements' by next to nothing, and Bi's in Bi₂Se₃ by over half.", "We haven't compared a gradient at Pb with measurement, so the known error doesn't cover it.", "The remaining notes are on the crystal's structure and ground state.", "In our tests on oxides, the gap in r²SCAN with a U missed measured ones by 0.5 eV on average, and was about as often too wide as too narrow.", "r²SCAN+U can choose the wrong magnetic order, or give one to a crystal that really has none."], "caution": "The crystal's structure or ground state is in some doubt; see the notes after the results.", "values": {"sites": {"Pb": {"Vzz_1e21_V_per_m2": 17.2, "asymmetry": 0.73}, "Fe": {"Vzz_1e21_V_per_m2": 2.35, "asymmetry": 0.55}, "O1": {"Vzz_1e21_V_per_m2": -11.2, "asymmetry": 0.41, "Vzz_axis": "at 84° to its shortest bond (to Fe)", "isotope": "17O", "quadrupole_coupling_size_MHz": 6.92, "highest_NQR_line_MHz": 2.02}, "O2": {"Vzz_1e21_V_per_m2": -11.3, "asymmetry": 0.36, "Vzz_axis": "at 87° to its shortest bond (to Fe)", "isotope": "17O", "quadrupole_coupling_size_MHz": 6.99, "highest_NQR_line_MHz": 2.05}}}, "structure": {"cell": {"a": 4.767, "b": 5.547, "c": 5.28, "beta": 97.31}, "sites": [["Pb", "2e", 0, 0.1993, 0.25], ["Fe", "2f", 0.5, 0.6533, 0.25], ["O", "4g", 0.2493, 0.1151, 0.6063], ["O", "4g", 0.2832, 0.4159, 0.06]], "relaxed_in": "r²SCAN+U (U = 2.5 eV on Fe)", "starting_structure": "a calculated one, made by putting other elements into a structure from the Materials Project or the Crystallography Open Database and relaxing it with the learned potential PET-OMat"}, "ground_state": {"method": "r²SCAN+U", "program": "dft", "energy_above_hull_meV_per_atom": 117, "magnetic_order": "antiferromagnetic"}, "notes_on_the_results": {"notes": ["By Löwdin's projections, O1's p orbital along the axis of Vzz holds 1.83 electrons, and the two across it 1.56 each on average; O2's p orbital along the axis of Vzz holds 1.83 electrons, and the two across it 1.57 each on average. These counts move charge from anions to cations, so they compare only between sites with like neighbours, and to about 0.03 electron. In our tests such counts followed large changes of a gradient, but not always those of about 10%.", "The gradients are those of the magnetic state, whose order, uneven filling of the orbitals or slight distortion can give a site a gradient or an asymmetry that the structure's symmetry forbids. Where it makes a site's atoms differ, the largest is given. Vzz runs from −11.3 to −10.7 at O2. An NQR line leaves out the hyperfine field of that order, which would split it.", "The remaining notes are on the crystal's structure and ground state.", "In its magnetic order, a distortion strains the crystal by up to 0.4% and shifts atoms by up to 0.01 Å, which is averaged out in the structure that is given.", "The electrons with a U may settle in several states, and this is the lowest that a search found in this cell."]}, "run_times": {"this_property": ["r²SCAN+U single point with electric field gradients (24 atoms, 144 k-points, spin-polarised): 42 s on 16 vCPUs (Intel Xeon).", "r²SCAN+U single point (24 atoms, 144 k-points, spin-polarised): 42 s on 16 vCPUs (AMD EPYC).", "Together these used 22 vCPU-minutes."]}}